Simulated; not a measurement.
{"material": "Si₀.₉₆₈₇₅Sn₀.₀₃₁₂₅/Si₀.₄₆₈₇₅Ge₀.₅₃₁₂₅ on Si(001)", "family": "junctions of silicon, germanium and tin", "design": {"substrate": "Si", "face": "001", "first": "Si0.96875Sn0.03125", "second": "Si0.46875Ge0.53125"}, "junction": "Si₀.₉₆₈₇₅Sn₀.₀₃₁₂₅/Si₀.₄₆₈₇₅Ge₀.₅₃₁₂₅ on Si(001)", "substrate": "Si", "face": "001", "method": "VASP. Each layer is strained to the substrate's lattice and relaxed in r²SCAN+rVV10. Its band edges are HSE06's, plus the shift that spin–orbit coupling gives the valence edge in r²SCAN. A superlattice of the two, relaxed in r²SCAN, lines them up. An alloy's conduction edge is the centre of its lowest unfolded valley. Its valence edge comes from the centre of its cell's three top levels, split again by the standard three-band formula, with its parents' calculated splitting under this strain and the cell's own strength of spin–orbit coupling.", "check_against_measurements": {"summary": "Against 19 measured junctions on (001), the barrier for holes missed by 0.10 eV on average, which passed narrowly. Most were measured by only one laboratory each, 17 have pure silicon as one side, and only three differ in tin, by up to 10%. The four barriers for electrons all join silicon to alloys with at most 35% germanium, so those in germanium-rich or tin alloys are unchecked, as are junctions of germanium with its tin alloys, the (110) face and the gaps.", "properties": {"barrier for holes": {"bar": "met", "least_change_taken_as_resolved": "0.2 eV"}, "barrier for electrons": {"bar": "missed, with only four measured junctions against the six needed, though those were 0.05 eV off on average", "least_change_taken_as_resolved": "0.2 eV"}}}, "limits": "The atoms are at rest and the interfaces abrupt. Each layer is taken as coherent and uniform, whether or not it could be grown so. This method's gaps are mostly too small, by up to about 0.3 eV in cubic III–V compounds, 0.5 in cubic II–VI ones and 0.9 in ZnO, so it can close a narrow gap that is really open. Against the centre of the top levels in cells of 256 atoms, in r²SCAN without spin–orbit coupling, an alloy's valence edge was mostly within 0.04 eV, but up to 0.12 too low in alloys of very unlike anions, whose highest, partly localised level lay up to 0.18 above it. The small cell also mixes the valleys, so the conduction edge can lie 0.3 eV above the cell's lowest level, and is then uncertain by about 0.1.", "definition": "A barrier is the step in energy that a carrier meets in passing from the first layer into the second, as the mean of the superlattice's two interfaces. For electrons it is the second layer's conduction edge less the first's, and for holes the first layer's valence edge less the second's.", "barriers_eV": {"HSE06": {"electrons": 0.199, "holes": -0.383}, "HSE06 with spin–orbit coupling": {"electrons": 0.199, "holes": -0.412}}, "alignment_as_calculated": "of type II, with electrons in the first layer and holes in the second, whose edges lie 0.56 eV apart, though its smaller barrier is near enough to zero for the method's error to change the type", "first_layer": {"material": "Si0.96875Sn0.03125", "cell": "one special quasirandom structure of 32 atoms", "unstrained_a_by_Vegards_law_A": 5.466, "mean_strain_in_plane_percent": -0.62, "strain_along_growth_axis_percent": 0.43, "mean_tensile_stress_in_plane_GPa": -1.1, "mean_bond_lengths_A": {"Si–Si": 2.351, "Si–Sn": 2.512}, "band_gap_eV": {"HSE06": 1.004, "HSE06 with spin–orbit coupling": 0.971}, "HSE06_valleys_above_conduction_edge_eV": {"Δ": [0.0, 0.0, 0.08], "X": [0.11, 0.11, 0.18], "L": [1.07, 1.07, 1.07, 1.07], "Γ": [2.11]}, "splitting_of_top_two_valence_bands_from_its_parents_under_this_strain_eV": 0.039, "small_cells_own_highest_level_above_the_valence_edge_eV": 0.014, "structure_before_relaxing": {"cell_A": [[7.682, 0.0, 0.0], [0.0, 7.682, 0.0], [0.0, 0.0, 10.996]], "symbols": ["Si", "Si", "Si", "Si", "Si", "Si", "Si", "Si", "Si", "Si", "Si", "Si", "Si", "Si", "Si", "Si", "Si", "Si", "Si", "Si", "Si", "Si", "Si", "Si", "Si", "Si", "Si", "Si", "Si", "Sn", "Si", "Si"], "positions_A": [[0.0, 0.0, 0.687], [1.92, 0.0, 2.062], [1.92, 1.92, 3.436], [0.0, 1.92, 4.811], [0.0, 0.0, 6.185], [1.92, 0.0, 7.56], [1.92, 1.92, 8.934], [0.0, 1.92, 10.309], [0.0, 3.841, 0.687], [1.92, 3.841, 2.062], [1.92, 5.762, 3.436], [0.0, 5.762, 4.811], [0.0, 3.841, 6.185], [1.92, 3.841, 7.56], [1.92, 5.762, 8.934], [0.0, 5.762, 10.309], [3.841, 0.0, 0.687], [5.762, 0.0, 2.062], [5.762, 1.92, 3.436], [3.841, 1.92, 4.811], [3.841, 0.0, 6.185], [5.762, 0.0, 7.56], [5.762, 1.92, 8.934], [3.841, 1.92, 10.309], [3.841, 3.841, 0.687], [5.762, 3.841, 2.062], [5.762, 5.762, 3.436], [3.841, 5.762, 4.811], [3.841, 3.841, 6.185], [5.762, 3.841, 7.56], [5.762, 5.762, 8.934], [3.841, 5.762, 10.309]]}, "structure_after_relaxing": {"cell_A": [[7.682, 0.0, 0.0], [0.0, 7.682, 0.0], [0.0, 0.0, 10.979]], "symbols": ["Si", "Si", "Si", "Si", "Si", "Si", "Si", "Si", "Si", "Si", "Si", "Si", "Si", "Si", "Si", "Si", "Si", "Si", "Si", "Si", "Si", "Si", "Si", "Si", "Si", "Si", "Si", "Si", "Si", "Sn", "Si", "Si"], "positions_A": [[0.02, -0.0, 0.713], [1.92, -0.0, 2.059], [1.92, 1.901, 3.404], [0.018, 1.9, 4.775], [0.002, 0.0, 6.18], [1.92, -0.0, 7.548], [1.92, 1.919, 8.916], [0.02, 1.902, 10.321], [0.0, 3.841, 0.688], [1.92, 3.841, 2.058], [1.92, 5.781, 3.404], [0.018, 5.782, 4.775], [0.114, 3.841, 6.075], [1.92, 3.841, 7.541], [1.92, 5.763, 8.916], [0.02, 5.78, 10.321], [3.821, -0.0, 0.713], [5.762, -0.0, 2.06], [5.762, 1.92, 3.429], [3.823, 1.9, 4.775], [3.839, 0.0, 6.18], [5.762, 0.0, 7.556], [5.762, 1.807, 9.022], [3.821, 1.902, 10.321], [3.841, 3.841, 0.688], [5.762, 3.841, 2.059], [5.762, 5.762, 3.429], [3.823, 5.782, 4.775], [3.727, 3.841, 6.075], [5.762, 3.841, 7.548], [5.762, 5.875, 9.022], [3.821, 5.78, 10.321]]}}, "second_layer": {"material": "Si0.46875Ge0.53125", "cell": "one special quasirandom structure of 32 atoms", "unstrained_a_by_Vegards_law_A": 5.548, "mean_strain_in_plane_percent": -2.09, "strain_along_growth_axis_percent": 1.32, "mean_tensile_stress_in_plane_GPa": -3.4, "mean_bond_lengths_A": {"Ge–Ge": 2.419, "Si–Ge": 2.376, "Si–Si": 2.34}, "band_gap_eV": {"HSE06": 0.82, "HSE06 with spin–orbit coupling": 0.758}, "HSE06_valleys_above_conduction_edge_eV": {"Δ": [0.0, 0.0, 0.29], "X": [0.14, 0.14, 0.39], "L": [0.57, 0.58, 0.58, 0.6], "Γ": [1.77]}, "splitting_of_top_two_valence_bands_from_its_parents_under_this_strain_eV": 0.096, "small_cells_own_highest_level_above_the_valence_edge_eV": 0.003, "structure_before_relaxing": {"cell_A": [[7.682, 0.0, 0.0], [0.0, 7.682, 0.0], [0.0, 0.0, 11.319]], "symbols": ["Ge", "Ge", "Ge", "Ge", "Si", "Si", "Si", "Ge", "Ge", "Si", "Ge", "Ge", "Si", "Ge", "Ge", "Ge", "Ge", "Si", "Si", "Si", "Si", "Ge", "Si", "Si", "Ge", "Ge", "Ge", "Si", "Si", "Si", "Ge", "Si"], "positions_A": [[0.0, 0.0, 0.707], [1.92, 0.0, 2.122], [1.92, 1.92, 3.537], [0.0, 1.92, 4.952], [0.0, 0.0, 6.367], [1.92, 0.0, 7.782], [1.92, 1.92, 9.196], [0.0, 1.92, 10.611], [0.0, 3.841, 0.707], [1.92, 3.841, 2.122], [1.92, 5.762, 3.537], [0.0, 5.762, 4.952], [0.0, 3.841, 6.367], [1.92, 3.841, 7.782], [1.92, 5.762, 9.196], [0.0, 5.762, 10.611], [3.841, 0.0, 0.707], [5.762, 0.0, 2.122], [5.762, 1.92, 3.537], [3.841, 1.92, 4.952], [3.841, 0.0, 6.367], [5.762, 0.0, 7.782], [5.762, 1.92, 9.196], [3.841, 1.92, 10.611], [3.841, 3.841, 0.707], [5.762, 3.841, 2.122], [5.762, 5.762, 3.537], [3.841, 5.762, 4.952], [3.841, 3.841, 6.367], [5.762, 3.841, 7.782], [5.762, 5.762, 9.196], [3.841, 5.762, 10.611]]}, "structure_after_relaxing": {"cell_A": [[7.682, 0.0, 0.0], [0.0, 7.682, 0.0], [0.0, 0.0, 11.242]], "symbols": ["Ge", "Ge", "Ge", "Ge", "Si", "Si", "Si", "Ge", "Ge", "Si", "Ge", "Ge", "Si", "Ge", "Ge", "Ge", "Ge", "Si", "Si", "Si", "Si", "Ge", "Si", "Si", "Ge", "Ge", "Ge", "Si", "Si", "Si", "Ge", "Si"], "positions_A": [[-0.036, 0.014, 0.726], [1.936, 0.003, 2.112], [1.951, 1.95, 3.534], [-0.027, 1.919, 4.937], [0.025, 0.012, 6.356], [1.937, 0.03, 7.703], [1.95, 1.893, 9.112], [-0.0, 1.921, 10.484], [0.026, 3.828, 0.727], [1.938, 3.836, 2.113], [1.951, 5.73, 3.536], [0.0, 5.761, 4.974], [-0.031, 3.828, 6.355], [1.935, 3.811, 7.702], [1.951, 5.792, 9.112], [-0.004, 5.762, 10.536], [3.876, 0.012, 0.667], [5.743, 0.03, 2.135], [5.731, 1.892, 3.535], [3.865, 1.919, 4.938], [3.818, 0.01, 6.303], [5.748, 0.026, 7.708], [5.732, 1.948, 9.112], [3.841, 1.921, 10.487], [3.815, 3.83, 0.667], [5.744, 3.812, 2.135], [5.732, 5.793, 3.536], [3.842, 5.761, 4.97], [3.872, 3.83, 6.303], [5.746, 3.815, 7.708], [5.731, 5.731, 9.112], [3.845, 5.762, 10.534]]}}, "superlattice_before_relaxing": {"cell_A": [[7.682, 0.0, 0.0], [0.0, 7.682, 0.0], [0.0, 0.0, 33.332]], "symbols": ["Si", "Si", "Si", "Si", "Si", "Si", "Si", "Si", "Si", "Si", "Si", "Si", "Si", "Si", "Si", "Si", "Si", "Si", "Si", "Si", "Si", "Si", "Si", "Si", "Si", "Si", "Si", "Si", "Si", "Sn", "Si", "Si", "Si", "Si", "Si", "Si", "Si", "Si", "Si", "Si", "Si", "Si", "Si", "Si", "Si", "Si", "Si", "Si", "Ge", "Ge", "Ge", "Ge", "Si", "Si", "Si", "Ge", "Ge", "Si", "Ge", "Ge", "Si", "Ge", "Ge", "Ge", "Ge", "Si", "Si", "Si", "Si", "Ge", "Si", "Si", "Ge", "Ge", "Ge", "Si", "Si", "Si", "Ge", "Si", "Ge", "Ge", "Ge", "Ge", "Ge", "Si", "Ge", "Ge", "Ge", "Si", "Si", "Si", "Ge", "Ge", "Ge", "Si"], "positions_A": [[0.02, 0.0, 0.713], [1.92, 0.0, 2.059], [1.92, 1.901, 3.404], [0.018, 1.9, 4.775], [0.002, 0.0, 6.18], [1.92, 0.0, 7.548], [1.92, 1.919, 8.916], [0.02, 1.902, 10.321], [0.0, 3.841, 0.688], [1.92, 3.841, 2.058], [1.92, 5.781, 3.404], [0.018, 5.782, 4.775], [0.114, 3.841, 6.075], [1.92, 3.841, 7.541], [1.92, 5.763, 8.916], [0.02, 5.78, 10.321], [3.821, 0.0, 0.713], [5.762, 0.0, 2.06], [5.762, 1.92, 3.429], [3.823, 1.9, 4.775], [3.839, 0.0, 6.18], [5.762, 0.0, 7.556], [5.762, 1.807, 9.022], [3.821, 1.902, 10.321], [3.841, 3.841, 0.688], [5.762, 3.841, 2.059], [5.762, 5.762, 3.429], [3.823, 5.782, 4.775], [3.727, 3.841, 6.075], [5.762, 3.841, 7.548], [5.762, 5.875, 9.022], [3.821, 5.78, 10.321], [0.02, 0.0, 11.692], [1.92, 0.0, 13.038], [1.92, 1.901, 14.383], [0.018, 1.9, 15.755], [0.0, 3.841, 11.667], [1.92, 3.841, 13.037], [1.92, 5.781, 14.383], [0.018, 5.782, 15.755], [3.821, 0.0, 11.692], [5.762, 0.0, 13.039], [5.762, 1.92, 14.409], [3.823, 1.9, 15.755], [3.841, 3.841, 11.667], [5.762, 3.841, 13.038], [5.762, 5.762, 14.409], [3.823, 5.782, 15.755], [7.646, 0.014, 17.195], [1.936, 0.003, 18.581], [1.951, 1.95, 20.003], [7.655, 1.919, 21.406], [0.025, 0.012, 22.824], [1.937, 0.03, 24.172], [1.95, 1.893, 25.581], [7.682, 1.921, 26.952], [0.026, 3.828, 17.195], [1.938, 3.836, 18.581], [1.951, 5.73, 20.004], [0.0, 5.761, 21.443], [7.651, 3.828, 22.824], [1.935, 3.811, 24.171], [1.951, 5.792, 25.581], [7.678, 5.762, 27.005], [3.876, 0.012, 17.136], [5.743, 0.03, 18.603], [5.731, 1.892, 20.004], [3.865, 1.919, 21.407], [3.818, 0.01, 22.772], [5.748, 0.026, 24.177], [5.732, 1.948, 25.581], [3.841, 1.921, 26.955], [3.815, 3.83, 17.136], [5.744, 3.812, 18.604], [5.732, 5.793, 20.004], [3.842, 5.761, 21.439], [3.872, 3.83, 22.771], [5.746, 3.815, 24.177], [5.731, 5.731, 25.581], [3.845, 5.762, 27.003], [7.646, 0.014, 28.437], [1.936, 0.003, 29.823], [1.951, 1.95, 31.245], [7.655, 1.919, 32.648], [0.026, 3.828, 28.437], [1.938, 3.836, 29.823], [1.951, 5.73, 31.246], [0.0, 5.761, 32.685], [3.876, 0.012, 28.378], [5.743, 0.03, 29.845], [5.731, 1.892, 31.246], [3.865, 1.919, 32.649], [3.815, 3.83, 28.378], [5.744, 3.812, 29.846], [5.732, 5.793, 31.246], [3.842, 5.761, 32.681]]}, "superlattice_after_relaxing": {"cell_A": [[7.682, 0.0, 0.0], [0.0, 7.682, 0.0], [0.0, 0.0, 33.332]], "symbols": ["Si", "Si", "Si", "Si", "Si", "Si", "Si", "Si", "Si", "Si", "Si", "Si", "Si", "Si", "Si", "Si", "Si", "Si", "Si", "Si", "Si", "Si", "Si", "Si", "Si", "Si", "Si", "Si", "Si", "Sn", "Si", "Si", "Si", "Si", "Si", "Si", "Si", "Si", "Si", "Si", "Si", "Si", "Si", "Si", "Si", "Si", "Si", "Si", "Ge", "Ge", "Ge", "Ge", "Si", "Si", "Si", "Ge", "Ge", "Si", "Ge", "Ge", "Si", "Ge", "Ge", "Ge", "Ge", "Si", "Si", "Si", "Si", "Ge", "Si", "Si", "Ge", "Ge", "Ge", "Si", "Si", "Si", "Ge", "Si", "Ge", "Ge", "Ge", "Ge", "Ge", "Si", "Ge", "Ge", "Ge", "Si", "Si", "Si", "Ge", "Ge", "Ge", "Si"], "positions_A": [[-0.012, 0.003, 0.719], [1.929, 0.005, 2.02], [1.926, 1.889, 3.402], [0.024, 1.895, 4.779], [0.004, -0.0, 6.187], [1.92, 0.0, 7.555], [1.92, 1.918, 8.919], [0.026, 1.898, 10.325], [-0.011, 3.836, 0.742], [1.928, 3.836, 2.07], [1.925, 5.792, 3.392], [0.026, 5.787, 4.777], [0.118, 3.842, 6.075], [1.92, 3.841, 7.546], [1.92, 5.765, 8.919], [0.025, 5.785, 10.324], [3.855, 0.002, 0.684], [5.756, -0.001, 2.081], [5.757, 1.916, 3.452], [3.818, 1.895, 4.789], [3.837, -0.001, 6.192], [5.763, -0.0, 7.562], [5.762, 1.804, 9.03], [3.815, 1.898, 10.326], [3.854, 3.837, 0.707], [5.755, 3.841, 2.097], [5.758, 5.765, 3.453], [3.816, 5.787, 4.785], [3.723, 3.842, 6.08], [5.763, 3.842, 7.553], [5.762, 5.879, 9.03], [3.816, 5.785, 10.326], [0.032, -0.0, 11.705], [1.918, -0.001, 13.084], [1.917, 1.93, 14.409], [-0.007, 1.928, 15.752], [0.005, 3.842, 11.657], [1.918, 3.844, 13.034], [1.917, 5.754, 14.418], [-0.013, 5.756, 15.758], [3.809, -0.0, 11.709], [5.763, 0.001, 13.03], [5.764, 1.929, 14.383], [3.847, 1.928, 15.74], [3.835, 3.842, 11.661], [5.763, 3.841, 13.012], [5.764, 5.754, 14.382], [3.853, 5.757, 15.745], [7.648, 0.003, 17.155], [1.926, -0.003, 18.571], [1.945, 1.952, 19.986], [7.657, 1.919, 21.402], [0.026, 0.014, 22.822], [1.938, 0.031, 24.165], [1.951, 1.892, 25.574], [7.683, 1.92, 26.947], [0.012, 3.84, 17.166], [1.927, 3.844, 18.565], [1.945, 5.729, 20.001], [0.001, 5.762, 21.446], [7.651, 3.826, 22.82], [1.936, 3.81, 24.165], [1.951, 5.793, 25.575], [7.679, 5.762, 27.003], [3.872, 0.003, 17.139], [5.753, 0.024, 18.589], [5.738, 1.889, 19.993], [3.864, 1.919, 21.39], [3.817, 0.012, 22.762], [5.746, 0.026, 24.17], [5.731, 1.947, 25.575], [3.84, 1.92, 26.949], [3.828, 3.84, 17.149], [5.754, 3.819, 18.61], [5.737, 5.798, 20.006], [3.841, 5.762, 21.43], [3.872, 3.828, 22.761], [5.745, 3.813, 24.17], [5.73, 5.729, 25.575], [3.844, 5.762, 26.998], [7.643, 0.016, 28.438], [1.937, 0.006, 29.823], [1.955, 1.945, 31.26], [7.649, 1.925, 32.653], [0.031, 3.825, 28.435], [1.94, 3.832, 29.83], [1.955, 5.734, 31.247], [-0.006, 5.755, 32.67], [3.877, 0.013, 28.375], [5.74, 0.032, 29.851], [5.728, 1.903, 31.248], [3.873, 1.925, 32.666], [3.81, 3.828, 28.372], [5.742, 3.808, 29.832], [5.728, 5.78, 31.235], [3.849, 5.755, 32.679]]}, "run_times": ["r²SCAN+rVV10 relaxation of a strained layer in VASP, 2 runs (32 atoms): 949 to 1,401 s each on 16 vCPUs (AMD EPYC, Intel Xeon).", "r²SCAN and HSE06 levels of a strained layer in VASP, 2 runs (32 atoms): 376 to 1,440 s each on 16 vCPUs (AMD EPYC, Intel Xeon).", "r²SCAN levels of a strained layer, without and with spin–orbit coupling, in VASP, 2 runs (32 atoms): 212 to 614 s each on 16 vCPUs (AMD EPYC).", "r²SCAN relaxation of the superlattice in VASP (96 atoms): 2,800 s on 60 vCPUs (AMD EPYC)."]}